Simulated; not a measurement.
{"formula": "Ba2CaS3", "space_group": "Immm", "property": "refractive index and optical absorption", "method": {"name": "r²SCAN+rVV10 by independent particles, moved to HSE06's gap, without excitons, local fields, phonons or spin–orbit coupling", "program": "dft", "known_error": "In our tests on 54 crystals with direct gaps over 1.2 eV, it missed the refractive index measured below the gap by 3% on average, while Abbe numbers were about a quarter too high, and absorption near the edge was often only half the measured."}, "notes": ["The onsets share the error of HSE06's gap. In our tests on 150 semiconductors to which it gave 1 to 4 eV, HSE06 missed the measured gap by 0.3 eV on average, and was up to about 1 eV too narrow in ionic ones.", "Coordinates of k are in the reciprocal axes of the conventional cell.", "The remaining notes are on the crystal's structure and ground state.", "The gap in r²SCAN+rVV10 is typically 20 to 30% too narrow, by our tests."], "values": {"refractive_index_at_long_wavelengths": 2.12, "electronic_permittivity": 4.5, "refractive_index_at_589_nm": 2.22, "refractive_index_at_589_nm_by_polarisation": {"along a": 2.21, "along b": 2.21, "along c": 2.22}, "birefringence_at_long_wavelengths": 0.009, "birefringence_at_589_nm": 0.013, "abbe_number": 15, "onset_of_direct_absorption_at_1_per_μm_eV": 3.32, "onset_above_band_gap_eV": 0.22, "onset_of_direct_absorption_at_10_per_μm_eV": 3.73, "direct_absorption_at_589_nm_per_μm": 0, "efficiency_of_an_ideal_solar_cell_0.5_μm_thick_by_direct_absorption_percent": 2.0}, "structure": {"cell": {"a": 4.321, "b": 6.219, "c": 13.119}, "sites": [["Ba", "4i", 0, 0, 0.3318], ["Ca", "2a", 0, 0, 0], ["S", "2d", 0.5, 0, 0.5], ["S", "4j", 0.5, 0, 0.1497]], "relaxed_in": "r²SCAN+rVV10", "starting_structure": "a calculated one from the Alexandria database"}, "ground_state": {"method": "r²SCAN+rVV10", "program": "dft", "energy_above_hull_meV_per_atom": 62, "magnetic_order": "none"}, "notes_on_the_results": {"notes": ["Every transition is moved up by 0.63 eV, which makes the least direct gap 3.21 eV, as in HSE06. The band gap in HSE06 is 3.11 eV, and without phonons nothing is absorbed between the two.", "The transition across r²SCAN+rVV10's least direct gap, at the zone-boundary point k = (0, 0, 1), is weak: its Kane energy 2|p|²/m is 0.02 eV, as a mean over polarisations (0.00 along a, 0.05 along b and 0.00 along c). The first transition at that point whose mean Kane energy is 1 eV or more lies 0.16 eV higher.", "Some polarisation reaches 1 per μm at 3.30 eV, and at 3.40 eV all of them do, a spread of 0.10 eV. By axis, it is first reached at 3.30 eV along a, 3.40 eV along b and 3.31 eV along c.", "Up to 10 eV, the mean ε₂, smoothed by 0.1 eV, has a peak of 7.5 at 7.4 eV.", "Sunlight (AM1.5G) offers 1.3 mA/cm² above the band gap of 3.11 eV, of which a film 500 nm thick on a mirror, with no reflection at its front, absorbs 0.8 by direct transitions. With only the radiative loss of a perfect absorber with that gap, a film's efficiency would be 2.0%."]}, "run_times": {"this_property": ["HSE06 single point with band energies (6 atoms, 48 k-points, bands at 7 k-points): 11 s on 16 vCPUs (Intel Xeon).", "r²SCAN+rVV10 single point with independent-particle optics (6 atoms, 120 k-points, 60-point k-mesh for the optics, 71 bands, k·p interpolation between the k-points): 42 s on 4 vCPUs (Intel Xeon).", "r²SCAN+rVV10 single point with independent-particle optics (6 atoms, 120 k-points, 1 k-point for the optics, 29 empty bands): 19 s on 4 vCPUs (Intel Xeon).", "Together these used 7.0 vCPU-minutes."]}}